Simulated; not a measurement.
{"formula": "PuAuBi2", "space_group": "P4/nmm", "property": "electric field gradients and quadrupole couplings", "method": {"name": "r²SCAN+rVV10", "program": "dft", "known_error": "These runs use the DFT code's usual PAW data, as the ground state did."}, "notes": ["Spin–orbit coupling is left out, which can move the gradients at and beside Pu, Au and Bi. In our tests it moved some heavy elements' by next to nothing, and Bi's in Bi₂Se₃ by over half.", "The gradients are those of the magnetic state, whose order, uneven filling of the orbitals or slight distortion can give a site a gradient or an asymmetry that the structure's symmetry forbids. Where it makes a site's atoms differ, the largest is given. An NQR line leaves out the hyperfine field of that order, which would split it.", "The remaining notes are on the crystal's structure and ground state.", "A partly filled 5f shell has several states in r²SCAN, and a calculation can end in one that is up to 0.1 eV per atom above the lowest, with another gap and another ranking of the magnetic orders. In our tests, r²SCAN's volumes for metals with moments on plutonium ran from 6% too small to 10% too large.", "The ground state's moments on plutonium are the spins alone, without the orbital moments that spin–orbit coupling brings. The real moments on plutonium, and their order, may be quite different, and in many such metals they vanish.", "DFT can miss strong correlation in the 5f bands of plutonium, so the real states at the Fermi level may be quite different.", "r²SCAN+rVV10 can give a metal moments that are too large, or that the real one lacks, and can choose the wrong order."], "caution": "Some of these results are doubtful; see the notes after them.", "structure": {"origin_choice": 2, "cell": {"a": 4.608, "c": 9.8}, "sites": [["Pu", "2c", 0.25, 0.25, 0.2344], ["Au", "2a", 0.75, 0.25, 0], ["Bi", "2b", 0.75, 0.25, 0.5], ["Bi", "2c", 0.25, 0.25, 0.8081]], "relaxed_in": "r²SCAN+rVV10", "starting_structure": "a guess, made by putting other elements into another crystal's structure, and relaxing or resizing it with learned potentials"}, "values": {"sites": {"Pu": {"Vzz_1e21_V_per_m2": null}, "Au": {"Vzz_1e21_V_per_m2": -6.66, "asymmetry": 0.0, "isotope": "197Au", "quadrupole_coupling_size_MHz": 88.1, "highest_NQR_line_MHz": 44.0}, "Bi1": {"Vzz_1e21_V_per_m2": -60.6, "asymmetry": 0.0, "Vzz_axis": "along c", "isotope": "209Bi", "quadrupole_coupling_size_MHz": 618, "highest_NQR_line_MHz": 103}, "Bi2": {"Vzz_1e21_V_per_m2": 63.4, "asymmetry": 0.0, "Vzz_axis": "along c", "isotope": "209Bi", "quadrupole_coupling_size_MHz": 647, "highest_NQR_line_MHz": 108}}}, "ground_state": {"method": "r²SCAN+rVV10", "program": "dft", "energy_above_hull_meV_per_atom": 0, "magnetic_order": "antiferromagnetic"}, "notes_on_the_results": {"notes": ["The gradients are for atoms at rest. Vzz is the tensor's principal value of largest size. A coupling is the size of eQVzz/h, for the isotope's tabulated quadrupole moment Q (Stone, IAEA, INDC(NDS)-0833, 2021, and for Bi arXiv:2503.19488). A site's number counts its element's sites in the structure's order.", "In 10²¹ V/m², Vzz comes out as −4.68 (asymmetry 0.00) at Pu. That isn't given as a value, since the f shell may be partly filled, and this calculation can't be relied on for which of its orbitals are filled.", "By Löwdin's projections in the DFT code, Bi1's p orbital along the axis of Vzz holds 1.22 electrons, and the two across it 0.98 each on average; Bi2's p orbital along the axis of Vzz holds 0.98 electrons, and the two across it 1.17 each on average. These counts move charge from anions to cations, so they compare only between sites with like neighbours, and to about 0.03 electron. In our tests such counts followed large changes of a gradient, but not always those of about 10%.", "The gradient at Au is less sure than the known error says. Those of linear gold(I) were 11 to 38% too small, and those of square-planar gold(III) up to 1.9 mm/s off, most of all where the measured one is near zero.", "At Au, a coarser mesh of k-points may change the gradient by up to a quarter, or by 0.04 × 10²¹ V/m² where it is small.", "The remaining notes are on the crystal's structure and ground state.", "Spin–orbit coupling takes the ground state's density of states at the Fermi level from 0.63 to 0.83 per eV per atom. So large a change may come from a sharp peak, and is then unreliable."]}, "run_times": {"this_property": ["r²SCAN+rVV10 single point with electric field gradients (8 atoms, 1,960 k-points, spin-polarised): 2.4 min on 16 vCPUs (Intel Xeon).", "r²SCAN+rVV10 single point with electric field gradients on a coarser k-mesh as a check (8 atoms, 968 k-points, spin-polarised): 9.8 min on 4 vCPUs (Intel Xeon).", "r²SCAN+rVV10 single point (8 atoms, 432 k-points, spin-polarised): 70 s on 16 vCPUs (Intel Xeon).", "Together these used 97 vCPU-minutes."]}}